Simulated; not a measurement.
{"formula": "ZrRhSb", "space_group": "F-43m", "property": "point defect", "of": {"defect": "N on Sb's site"}, "method": {"name": "HSE06 supercell at one k-point, with the atoms held where r²SCAN left them after a search in PBEsol, and corrected for its size, with a higher spin's energy counted from its closed shell's by a second code", "program": "VASP 6.6.1, with our DFT code for the band gap and the permittivities, our DFT code for the energy of a higher spin against its closed shell, and pydefect 0.10.1 for the correction", "known_error": "This sort of defect wasn't checked systematically, but donors' levels deeper than 0.1 eV were 0.3 eV from measured ones on average, and anion vacancies' 0.5 eV. None of those checks against measurement had a state whose energy was counted from its closed shell's by a second code, as one is here."}, "notes": ["An electron that might trap itself beside it wasn't sought. Only the nearest neighbours are listed, so longer bonds may be left out.", "The remaining notes are on the crystal's structure and ground state.", "The gap in r²SCAN is typically 20 to 30% too narrow, by our tests."], "caution": "Some of these results are doubtful; see the notes after them.", "structure": {"cell": {"a": 6.296}, "sites": [["Zr", "4a", 0, 0, 0], ["Rh", "4c", 0.25, 0.25, 0.25], ["Sb", "4b", 0.5, 0.5, 0.5]], "relaxed_in": "r²SCAN", "starting_structure": "a calculated one from the Materials Project"}, "values": {"host_band_gap_eV": 1.54, "stable_charges": [0, -1, -2, -3, -4], "further_charges_may_be_stable": true, "transition_levels": [{"charges": "0/-1", "above_valence_band_eV": 0.48, "below_conduction_band_eV": 1.06}, {"charges": "-1/-2", "above_valence_band_eV": 0.73, "below_conduction_band_eV": 0.81}, {"charges": "-2/-3", "above_valence_band_eV": 1.04, "below_conduction_band_eV": 0.5}, {"charges": "-3/-4", "above_valence_band_eV": 1.23, "below_conduction_band_eV": 0.3}]}, "ground_state": {"method": "r²SCAN", "program": "our DFT code", "energy_above_hull_meV_per_atom": 0, "magnetic_order": "none"}, "notes_on_the_results": {"notes": ["Charges from +2 to −4 were calculated, in a supercell of 48 atoms whose images lie 10.9 Å apart. There, at one mean-value k-point, away from Γ, VASP relaxed 30 defect structures with PBEsol, and then, with r²SCAN, the best at each charge that the defect held. A relaxation stops, often at its first step in the second functional, once it is predicted to gain under 4 meV more in the first or 8 meV in the second, and that gain is counted. One that runs out of steps may have up to 50 meV left. The size correction (after Kumagai and Oba) uses a static permittivity of 22.", "VASP then ran HSE06 on seven of the defect's structures and on the perfect cell, with the atoms held. Those are the states that were stable in r²SCAN or might become so, and the hybrid hasn't tested any other charge. The valence-band top is the perfect cell's highest level, moved by r²SCAN's step from its k-point to the true top, and the gap of 1.5 eV is HSE06's by our DFT code. These values leave out spin–orbit coupling, which narrows the ground state's gap by 0.05 eV.", "A carrier is widely spread in the hybrid. In so small a cell its exchange with itself and the size correction then make its level too deep, so that isn't settled.", "A charge of +1 isn't counted, since its last carriers are probably the band's own, which only so small a cell holds near the defect.", "As the Fermi level rises through the gap, the defect's charge seems to go from +1 to 0, then −1, then −2, then −3, then −4. (+1/0) isn't settled, and came out 0.13 eV above the valence-band top and 1.41 eV below the conduction-band bottom. (0/−1) lies 0.48 eV above the valence-band top and 1.06 eV below the conduction-band bottom. (−1/−2) lies 0.73 eV above the valence-band top and 0.81 eV below the conduction-band bottom. (−2/−3) lies 1.04 eV above the valence-band top and 0.50 eV below the conduction-band bottom. (−3/−4) lies 1.23 eV above the valence-band top and 0.30 eV below the conduction-band bottom.", "At a charge of 0, it has 3 Zr at 2.23 to 2.54 Å and 3 Rh at 2.62 to 2.83 Å, where Sb had 4 Rh at 2.73 Å and 6 Zr at 3.15 Å (of which 3 Zr are now 3.89 to 4.05 Å away and 1 Rh is now 3.99 Å away), and lies 1.2 Å off the site. At a charge of −1, with one unpaired electron and 72% of the atoms' spin on four Zr and one N, it has 3 Zr at 2.09 to 2.27 Å and 1 Rh at 2.29 Å, where Sb had 4 Rh at 2.73 Å and 6 Zr at 3.15 Å (of which 3 Zr are now 3.86 to 4.21 Å away and 3 Rh are now 3.01 to 4.10 Å away), and lies 1.4 Å off the site, and one Zr atom has moved 0.8 Å towards the defect's site. At a charge of +1, with one unpaired electron and 43% of the atoms' spin on one Rh, one Zr, one N and one Sb, it has 1 Rh at 2.10 Å and 3 Zr at 2.13 to 3.27 Å, where Sb had 4 Rh at 2.73 Å and 6 Zr at 3.15 Å (of which 3 Zr are now 3.62 to 4.29 Å away and 3 Rh are now 3.08 to 4.10 Å away), and lies 1.4 Å off the site. At a charge of −2, it has 3 Zr at 1.99 to 2.24 Å and 1 Rh at 2.18 Å, where Sb had 4 Rh at 2.73 Å and 6 Zr at 3.15 Å (of which 3 Zr are now 3.79 to 4.34 Å away and 3 Rh are now 3.14 to 4.14 Å away), and lies 1.5 Å off the site, and one Zr atom has moved 1.1 Å towards the defect's site. At a charge of −3, with one unpaired electron and 52% of the atoms' spin on four Zr, it has 3 Zr at 1.95 to 2.24 Å and 1 Rh at 2.14 Å, where Sb had 4 Rh at 2.73 Å and 6 Zr at 3.15 Å (of which 3 Zr are now 3.70 to 4.28 Å away and 3 Rh are now 3.19 to 4.13 Å away), and lies 1.4 Å off the site, and one Zr atom has moved 1.3 Å towards the defect's site.", "Where a closed shell's last filled and first empty orbitals lay close in energy and were at least partly localised, our DFT code relaxed it in r²SCAN both without spin and as a triplet. For the charge of −4, where they lay 0.21 eV apart, the triplet was then relaxed in VASP too, and there it lies 0.18 eV lower than the closed shell, and so takes its place. Our DFT code then ran HSE06 on both spins, each held at its own structure in r²SCAN. The higher spin's energy is VASP's for the closed shell plus our DFT code's difference, and its atoms' spins are our DFT code's, by Hirshfeld's partition. In HSE06 the triplet at −4 is 0.21 eV lower than the closed shell, and takes its place. No state with opposed spins and no net moment was sought.", "At a charge of +1 a carrier has a wide orbital, which in so small a cell gains up to 0.13 eV too much by exchange with itself, so it may be bound that much less.", "The charge −3 is stable by only 0.09 eV, which is within this method's error, so it may not be stable at all."]}, "run_times": {"this_property": ["Our DFT code, r²SCAN single point (3 atoms, 5×5×5 k-mesh): 5 s on 4 vCPUs (Intel Xeon).", "Our DFT code, HSE06 single point with band energies (3 atoms, 6×6×6 k-mesh, bands at 3 k-points): 20 s on 16 vCPUs (Intel Xeon).", "Our DFT code, r²SCAN single point with band energies (3 atoms, 7×7×7 k-mesh, bands at 4 k-points): 7 s on 4 vCPUs (Intel Xeon).", "Our DFT code, r²SCAN DFPT Γ-point phonons, permittivity and Born charges with their ground state (3 atoms, 6×6×6 k-mesh, further k-points of its own for the field's response): 19 s on 4 vCPUs (AMD EPYC).", "pydefect, finite-size charge corrections, 44 runs: 2 to 4 s each on 4 vCPUs, summing to 1.8 min.", "Our DFT code, r²SCAN relaxation of a supercell's atoms, to compare its spins, 2 runs (48 atoms, 1 k-point): 51 s (2 steps) and 6.0 min (spin-polarised, 5 steps) on 4 vCPUs (Intel Xeon).", "Our DFT code, HSE06 single point of a supercell, to compare its spins, 2 runs (48 atoms, 1 k-point): 2.4 min and 5.8 min (spin-polarised) on 4 vCPUs (Intel Xeon).", "Its runs, timed or not, include those on the perfect crystal, and the semilocal search for the defect's structures."]}}